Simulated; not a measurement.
{"formula": "Zr3Co2Zn", "space_group": "P4/mmm", "property": "magnetocrystalline anisotropy and orbital moments", "method": {"name": "r²SCAN with spin–orbit coupling, in the projected form, by second variation, summed by tetrahedra", "program": "dft", "known_error": "On 20 ferromagnetic metals in our tests, given their measured structures and orders, it had the measured easy direction for 16 and the anisotropy constant within a factor of two for 10, but another order can reverse its sign. r²SCAN has no unique form for spins that can tilt. On 60 random magnets with small cells, in the DFT code but with smearing, older PAW data and coarser k-meshes, the spin–orbit part in its multicollinear form, which we trust less, differed from the projected form's by a median of 21%, and had the other sign for 6. In the projected form, second variation came within 10% of self-consistent runs for 56 of the 58 of those that had both."}, "notes": ["The anisotropy is for 0 K, and includes the dipolar energy. We haven't tested the orbital moments against measurements.", "An element's sites are numbered as they come in the structure.", "The remaining notes are on the crystal's structure and ground state.", "r²SCAN puts the magnetic metals Cr, Fe and Co too low in energy beside many of their compounds, so one that has been made can seem unstable, most of all where that element is among its competing phases.", "r²SCAN can give a metal moments that are too large, or that the real one lacks, and can choose the wrong order."], "values": {"anisotropy_constant_MJ_per_m3": 0.071, "anisotropy_energy_meV_per_magnetic_atom": 0.023, "easy_axis": "c", "direction_is_clear_of_the_k_point_error": true, "orbital_moments_μB": {"spins along c": {"Zr1": -0.014, "Zr2": 0.0, "Co": 0.056}, "spins along a": {"Zr1": -0.013, "Zr2": 0.004, "Co": 0.056}}}, "structure": {"cell": {"a": 3.229, "c": 9.872}, "sites": [["Zr", "1a", 0, 0, 0], ["Zr", "2g", 0, 0, 0.324], ["Co", "2h", 0.5, 0.5, 0.1642], ["Zn", "1d", 0.5, 0.5, 0.5]], "relaxed_in": "r²SCAN", "starting_structure": "a calculated one from the Alexandria database"}, "ground_state": {"method": "r²SCAN", "program": "dft", "energy_above_hull_meV_per_atom": 10, "magnetic_order": "antiferromagnetic"}, "notes_on_the_results": {"notes": ["In the calculated order, spins are parallel out to 6.46 Å, and opposed in all of the Co–Co pairs at 6.63 Å and in none at 7.22 Å. The real crystal's pattern can be another.", "Spin–orbit coupling is added to the collinear state by second variation. In r²SCAN the spin moments within atomic spheres are Zr1 ±0.26, Co ±1.56 μB.", "The easy axis is c. Spins at right angles to it, along a, cost 0.0227 meV per magnetic atom more, so K = 0.071 MJ/m³, to within about 0.014 from the k-points and how they are summed.", "In meV per magnetic atom, the energy along a less that along c is made of +0.0361 from spin–orbit coupling in second variation with smearing, +0.0005 from removing the smearing and −0.0140 from the dipolar fields between the atoms (without a sample's shape). Half the change in each element's spin–orbit energy is Zr +0.0365, Co +0.0093, Zn −0.0103. That splits what two elements cause together equally between them, and would add up to the first part if second order were exact.", "Orbital moments are means over a site's atoms, projected on orthogonalised (Löwdin) atomic orbitals, in second variation, and positive where parallel to the atom's spin.", "The dipolar part is summed over the spin density of the run without spin–orbit coupling. It leaves out each atom's field on itself, taking an atom to be all the points that lie nearest to it. With touching spheres as the atoms, it would be −0.0139 meV per magnetic atom, in place of −0.0140.", "In its projected form, r²SCAN sees the spin density only along the direction that is being tested, so a tilt of the spins away from that direction has no exchange field.", "The finest k-mesh has 1,568 points. The directions' energies are summed on it by tetrahedra, which have no smearing but converge more slowly with the k-mesh. The density, the spin and orbital moments and the elements' shares have a Gaussian smearing of 0.1 eV. The PAW data and the cutoff, of 561 eV, are the defaults of the DFT code."]}, "run_times": {"this_property": ["r²SCAN single point (12 atoms, 196 k-points, spin-polarised): 27 s on 4 vCPUs (Intel Xeon).", "NumPy and SciPy, dipolar sum over the spin density: 7 s on 4 vCPUs (Intel Xeon).", "r²SCAN single point with force-theorem magnetic anisotropy, continued from the converged state, 2 runs (12 atoms, 196 k-points, spin-polarised): 3.3 min and 6.4 min (1,568-point k-mesh for the non-self-consistent bands) on 4 vCPUs (Intel Xeon).", "Together these used 41 vCPU-minutes."]}}